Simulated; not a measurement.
{"formula": "CaIr3Si7", "space_group": "R-3c", "property": "Mössbauer parameters", "of": {"nucleus": "193Ir"}, "method": {"name": "r²SCAN", "program": "dft", "known_error": "These runs use's own PAW data, which differ from the ground state's."}, "notes": ["Spin–orbit coupling is left out, which can move the gradients at and beside Ir. In our tests it moved some heavy elements' by next to nothing, and Bi's in Bi₂Se₃ by over half.", "Where the asymmetry is near 1, the signs and Vzz's axis say little."], "structure": {"cell": {"a": 7.601, "c": 20.002}, "sites": [["Ca", "6b", 0, 0, 0], ["Ir", "18e", 0.3206, 0, 0.25], ["Si", "6a", 0, 0, 0.25], ["Si", "36f", 0.0129, 0.2016, 0.1372]], "relaxed_in": "r²SCAN", "starting_structure": "a calculated one from the Materials Project"}, "values": {"sites": {"Ir": {"isomer_shift_mm_per_s": 0.49, "quadrupole_splitting_mm_per_s": -0.93, "Vzz_1e21_V_per_m2": -5.27, "asymmetry": 0.95, "Vzz_axis": "at 90° to its shortest bond (to Si)"}}}, "ground_state": {"method": "r²SCAN", "program": "dft", "energy_above_hull_meV_per_atom": 0, "magnetic_order": "none"}, "notes_on_the_results": {"notes": ["The parameters are for atoms at rest. Velocities are for the γ ray of 73 keV. The splitting has the sign of eQVzz, for the ground level's tabulated quadrupole moment Q of +751 mb (Stone, IAEA, INDC(NDS)-0833, 2021).", "By Löwdin's projections in the DFT code, Ir's d orbitals hold 8.10 electrons, and dxy + dx²−y² − (dxz + dyz)/2 − dz² is −0.20, with z along the axis of Vzz. These counts move charge from anions to cations, so they compare only between sites with like neighbours, and to about 0.03 electron. A positive imbalance makes Vzz more positive, but uneven p orbitals, which aren't counted, often outweigh it.", "The isomer shift is against Ir metal, from the density at the nucleus by a straight line that is fitted to the measured shifts of 7 sites. So few sites make the known error itself unsure, and five of them are complex ions, which we calculated in salts of our own choice."]}, "run_times": {"this_property": ["r²SCAN single point with electric field gradients (22 atoms, 9×9×9 k-mesh): 3.2 min on 4 vCPUs (Intel Xeon).", "r²SCAN single point with electric field gradients on a coarser k-mesh as a check (22 atoms, 320 k-points): 42 s on 4 vCPUs (Intel Xeon).", "r²SCAN single point (22 atoms, 320 k-points): 14 s on 16 vCPUs (Intel Xeon).", "Together these used 19 vCPU-minutes."]}}